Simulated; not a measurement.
{"formula": "La6CoRu", "space_group": "R-3", "property": "optical response and colour of a metal", "method": {"name": "r²SCAN", "program": "dft", "known_error": "In our tests on 21 metals, its reflectance near 633 nm missed the measured one by 4 percentage points in the median, but by 19 to 28 in copper, TiN and AuAl₂, and in an earlier test by 38 in VN."}, "notes": ["The spectrum is that of independent particles, without local fields or spin–orbit coupling. The free electrons' damping isn't calculated, but taken as 0.1 eV. The transitions between bands are smeared by 0.1 eV, and their lifetimes, which would smooth peaks and dips, are left out.", "A reflectance is a flat surface's at normal incidence, and the colour is that of its mirror reflection in daylight. They and ε are means over polarisations. The film is free-standing and has that mean ε, and the sunlight is AM1.5G. The sphere is far smaller than the wavelength, and a value for a range is a mean over photon energy.", "r²SCAN misplaces the f levels of La, so the transitions from or to them are unreliable.", "The lowest plasmon is taken as the first energy at which ε₁ rises through zero with an ε₂ under 2, or under 5 if that zero is sharp. The strongest peak of energy loss can lie far higher. Over 8 eV ε₁ often grazes zero, so the plasmon can be many eV wide, and another zero could have counted. Its energy hasn't been tested against measurement.", "The remaining notes are on the crystal's structure and ground state.", "r²SCAN puts the magnetic metals Cr, Fe and Co too low in energy beside many of their compounds, so one that has been made can seem unstable, most of all where that element is among its competing phases."], "values": {"unscreened_plasma_energy_of_free_electrons_eV": 2.46, "least_unscreened_plasma_energy_over_polarisations_eV": 2.37, "polarisation_of_plasmon_and_onset": "along c", "lowest_plasmon_eV": 9.67, "interband_onset_eV": null, "reflectance_percent": {"450 nm": 56, "550 nm": 57, "633 nm": 58, "650 nm": 58}, "permittivity_at_633_nm": {"ε1": -3.6, "ε2": 20}, "interband_ε2": {"0.5 eV": 70, "0.75 eV": 43, "1 eV": 42, "1.25 eV": 36, "1.5 eV": 28, "2 eV": 20, "3 eV": 14, "5 eV": 4.5}, "plasmonic_quality_−ε1/ε2_at_633_nm": 0.18, "colour_CIELAB": {"L*": 80, "a*": 1, "b*": 1, "C*": 1}, "sunlight_absorbed_by_an_opaque_piece_percent": 39, "daylight_through_a_10_nm_film_percent": 24, "width_of_hyperbolic_range_eV": 0.0, "absorption_of_a_small_sphere_in_water_um2_per_um3": {"400 to 700 nm": 16, "700 to 1350 nm": 4.7}, "mean_interband_ε2_from_800_to_2500_nm": 41}, "structure": {"cell": {"a": 6.856, "c": 19.859}, "sites": [["La", "18f", 0.0036, 0.3294, 0.0826], ["Co", "3a", 0, 0, 0], ["Ru", "3b", 0, 0, 0.5]], "relaxed_in": "r²SCAN", "starting_structure": "a calculated one from the Alexandria database"}, "ground_state": {"method": "r²SCAN", "program": "dft", "energy_above_hull_meV_per_atom": 79, "magnetic_order": "none"}, "notes_on_the_results": {"notes": ["The free electrons' plasma energy is 2.46 eV (2.4 across c and 2.6 along c). The plasmon is given for light polarised along c, where the crystal conducts best. That polarisation's ε₁ first rises through zero at 0.74 eV, but with an ε₂ of 32 that is too damped to count as a plasmon. The lowest zero that is sharp, or has little loss, is the plasmon at 9.67 eV.", "For light polarised along c, the ε₂ of the transitions between bands is already over 1 at 0.3 eV, the lowest energy that is looked at, so no onset is given. A clear window, in which it stays under 1 just above the plasmon, is looked for only where the plasmon lies under 5 eV.", "At 633 nm, depending on the polarisation, it reflects 57% across c and 59% along c, a contrast of 3 points by the unrounded values.", "The absorption of a small sphere of it in water has no strong, clear peak between 0.5 and 5 eV, but rises to 114 μm² per μm³ by 5 eV. The sphere's plasmon needs ε₁ near −3.5 and a small ε₂.", "From 0.96 eV to 1.22 eV, ε₁ is negative for one polarisation and positive for another, and that is the widest of several such stretches. But to count as hyperbolic it has to be larger in size than ε₂ in both, and no such range is 0.05 eV wide. Within that stretch it comes nearest at 1.14 eV, where ε is −3.6 + 39i across c and 4.3 + 44i along c."]}, "run_times": {"this_property": ["r²SCAN single point with independent-particle optics (8 atoms, 245 k-points, 205 bands, k·p interpolation between the k-points): 2.5 min on 4 vCPUs (AMD EPYC)."]}}